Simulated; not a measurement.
{"property": "adsorption energy", "adsorbate": "Br", "adsorbate_name": "bromine atom", "adsorbate_formula": "Br", "surface": "TiN(111), with a full layer of NH in the places of the next N", "series": ["Adsorption of single atoms on TiN(111), with a full layer of NH in the places of the next N, changing the element"], "definition": "The energy of the slab with one adsorbate, less those of the relaxed clean slab and the free adsorbate, so that a negative one means binding. It has no zero-point, thermal or spin–orbit term.", "method": "Plane-wave PAW DFT, with a dipole correction and Gaussian smearing of 0.2 eV, extrapolated to none. r²SCAN+rVV10 relaxed the slabs at a cutoff of 570 eV with a shifted 2×2 mesh, and their energies are single points with a shifted 3×3 mesh. rev-vdW-DF2 and vdW-DF2 each relaxed the lowest structure and its references again, with no search of its own (so a looser form may be lower in it) and with the slab scaled to its own lattice, at 510 eV (570 for vdW-DF2). The free adsorbate is in a box, at Γ with 0.01 eV of smearing. The DFT code's cutoffs are the middle of a smooth edge, and its single points have its search for lower electronic states. The slab's runs have no spin, and that with the adsorbate was tested for a magnetic state.", "slab": "The slab was cut from the bulk crystal, with 7 atomic layers, of which 4 are Ti. The lowest 3 are held at the bulk's places. A held layer of O covers its back. Its cell has 48 Ti, 48 N, 12 H and 12 O, and one adsorbate on one side, which is 1.08 per nm².", "search": "The learned potential PET-MAD with D3 and another learned potential proposed poses from 128 starts and 8 further moves. DFT took a few steps in 10 trials, and went on to relax 2. The search didn't look for reactions with the surface or for sites beneath it, which may lie lower. Starts were put in contact, so a barrier may lie between the gas and a structure here.", "known_errors": "This sort of face wasn't checked against measurements. On others r²SCAN+rVV10 mostly bound small adsorbates too strongly, with mean errors of 23% for atoms, radicals and CO on bare metals, 31% for other molecules there and 41% on bare conducting compounds. Against the RPA on its own structures, on Cu, Ru, Mo and TiN, r²SCAN+rVV10 bound molecules more strongly by 0.42 eV on average (44%, in 38 cases), and atoms and radicals by 0.45 eV (12%, in 17). rev-vdW-DF2 did so by 21% and 13%. In 70 random cases, two searches that were at least as thorough as this one differed by over 0.05 eV in five (by up to 1.2 eV, or about 50%), and in a sixth only one of them found a minimum with the molecule whole. So a lower structure is missed in a few per cent or more. In 25 cases, 1.3 to 2 times the area moved the energy by 0.02 eV on average (1%), and 0.19 at most. On ten metallic faces two more held layers moved CO's and O's energies by 0.06 eV on average (2%), and by 0.13 at most.", "notes": ["The full, ordered layer is an idealised ending."], "adsorption_energy_eV": {"r²SCAN+rVV10": -2.7, "rev-vdW-DF2": -2.55, "vdW-DF2": -2.33}, "agreement": "The 3 functionals agree on the sign. They span 0.37 eV, or 14% of r²SCAN+rVV10's value.", "the_same_from_half_of_Br2_eV": {"r²SCAN+rVV10": -1.53, "rev-vdW-DF2": -1.31, "vdW-DF2": -1.27}, "in_r²SCAN+rVV10": {"geometry": {"about": "A bond here is a distance within 0.4 Å of the sum of two covalent radii, or 0.3 Å with H.", "binding": "No atom of it is within bonding distance of the surface. It accepts 3 hydrogen bonds.", "hydrogen_bonds_ang": [{"surface N–H···Br": 2.32}, {"surface N–H···Br": 2.32}, {"surface N–H···Br": 2.33}], "height_of_its_lowest_Br_over_the_outermost_N_ang": 2.8, "largest_move_in_the_slab_but_for_H_ang": {"Ti": 0.04}, "shortest_distance_to_its_periodic_images_ang": 10.35}, "parts_of_the_energy_eV": {"straining_the_slab": 0.24, "joining_the_two_in_those_shapes": -2.94}, "rVV10's_term_within_the_whole_eV": -0.13, "bader_charges_e": {"net_on_the_adsorbate's_atoms": -0.72, "at_its_closest_bonds_before_and_after": {"surface H (which had bonds to 1 N)": [0.35, 0.44]}}, "work_function_clean_and_covered_eV": [2.49, 4.97], "d_band_centre_of_the_clean_site_from_the_fermi_level_eV": {"Ti": 1.08}, "moments_muB": {"free_adsorbate": 1.0, "clean_slab": 0.0, "slab_with_the_adsorbate": 0.0, "of_which_on_the_adsorbate_by_hirshfeld": 0.0}, "vibrations": {"about": "Harmonic and unscaled. The slab is fixed. Modes against the surface are rough, and those under 100 cm⁻¹ aren't listed.", "adsorbed_per_cm": [110], "change_of_zero_point_energy_on_adsorption_eV": 0.01}, "structure": {"about": "In Å, from the slab's nearest atom, with z along the outward normal.", "cell_ang": [[10.347, 0.0, 0.0], [-5.174, 8.961, 0.0], [0.0, 0.0, 27.0]], "adsorbate": ["Br -0.73 -1.27 1.81"], "nearest_atoms_of_the_slab": ["H 0.00 0.00 0.00", "H 0.00 -2.54 0.00", "H -2.20 -1.27 0.00", "N 0.12 -2.75 -1.01", "N -2.44 -1.27 -1.01", "N 0.12 0.21 -1.01", "H 2.60 -1.27 0.01", "H -2.40 1.62 0.01", "H -2.40 -4.16 0.02", "Ti -1.59 -2.75 -2.07"]}}, "as_the_other_functionals_relaxed_it": {"rev-vdW-DF2": {"lattice_longer_by_percent": 0.1, "distance_from_its_Br_to_Ti_ang": 4.27}, "vdW-DF2": {"lattice_longer_by_percent": 2.5, "distance_from_its_Br_to_Ti_ang": 4.37}}, "orbital_levels_from_the_vacuum_eV": {"about": "An empty level within 1.2 eV of the vacuum is left out.", "r²SCAN+rVV10": {"free_adsorbate": {"highest_filled": -7.73, "lowest_empty": -6.78}}}, "runs_below": "They are those on the slab with its adsorbate, and any that ran out of memory. The references' had like inputs, and are left out with their warnings. The first steps were stopped after six on purpose, which the DFT code can call a failure.", "run_times": ["relaxations with a learned potential, and not DFT (121 atoms): 7 s on one shared H100.", "search for poses with the learned potential PET-MAD-S 1.6.0 and D3 (121 atoms): 397 s on 16 vCPUs (AMD EPYC).", "run in the DFT code that needed more memory, 2 runs: 1,381 to 1,508 s each on 8 vCPUs (Intel Xeon).", "r²SCAN+rVV10 first steps from several poses in the DFT code, 2 runs (121 atoms): 606 to 719 s each on 16 vCPUs (AMD EPYC, Intel Xeon).", "r²SCAN+rVV10 first steps from several poses in the DFT code (121 atoms): 877 s on 8 vCPUs (Intel Xeon).", "r²SCAN+rVV10 relaxation (121 atoms): 199 s on 8 vCPUs (Intel Xeon).", "r²SCAN+rVV10 forces at displaced structures, for vibrations, in the DFT code (121 atoms): 839 s on 8 vCPUs (Intel Xeon).", "r²SCAN+rVV10 single point (121 atoms): 526 s on 16 vCPUs (AMD EPYC).", "r²SCAN+rVV10 single point (121 atoms): 434 s on 8 vCPUs (Intel Xeon).", "rev-vdW-DF2 relaxation (121 atoms): 103 s on 8 vCPUs (AMD EPYC).", "rev-vdW-DF2 single point (121 atoms): 92 s on 8 vCPUs (AMD EPYC).", "vdW-DF2 relaxation (121 atoms): 165 s on 8 vCPUs (AMD EPYC).", "vdW-DF2 single point (121 atoms): 537 s on 8 vCPUs (Intel Xeon)."]}